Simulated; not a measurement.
{"formula": "MgZr2Ga", "space_group": "P4/mmm", "property": "electric field gradients and quadrupole couplings", "method": {"name": "r²SCAN", "program": "dft", "known_error": "In our tests on 74 crystals, 83 quadrupole couplings of various elements lay typically 10% from the measured ones, and within 25% four times in five, though small ones can be far off."}, "notes": ["The gradients are for atoms at rest. Vzz is the tensor's principal value of largest size. A coupling is the size of eQVzz/h, for the isotope's tabulated quadrupole moment Q (Stone, IAEA, INDC(NDS)-0833, 2021)."], "caution": "Some of these results are doubtful; see the notes after them.", "structure": {"cell": {"a": 4.362, "c": 4.197}, "sites": [["Mg", "1a", 0, 0, 0], ["Zr", "2e", 0, 0.5, 0.5], ["Ga", "1c", 0.5, 0.5, 0]], "relaxed_in": "r²SCAN", "starting_structure": "a calculated one from the Alexandria database"}, "values": {"sites": {"Mg": {"Vzz_1e21_V_per_m2": -1.36, "asymmetry": 0.0, "isotope": "25Mg", "quadrupole_coupling_size_MHz": 6.56, "highest_NQR_line_MHz": 1.97}, "Zr": {"Vzz_1e21_V_per_m2": 3.83, "asymmetry": 0.36, "isotope": "91Zr", "quadrupole_coupling_size_MHz": 16.3, "highest_NQR_line_MHz": 4.77}, "Ga": {"Vzz_1e21_V_per_m2": -4.1, "asymmetry": 0.0, "Vzz_axis": "along c", "isotope": "69Ga", "quadrupole_coupling_size_MHz": 17.0, "highest_NQR_line_MHz": 8.49}}}, "ground_state": {"method": "r²SCAN", "program": "dft", "energy_above_hull_meV_per_atom": 117, "magnetic_order": "none"}, "notes_on_the_results": {"notes": ["By Löwdin's projections, Ga's p orbital along the axis of Vzz holds 0.95 electrons, and the two across it 0.98 each on average. These counts move charge from anions to cations, so they compare only between sites with like neighbours, and to about 0.03 electron. In our tests an imbalance of under 0.2 electron followed the gradient poorly.", "At Mg and Zr, a coarser mesh of k-points may change the gradient by up to a quarter, or by 0.04 × 10²¹ V/m² where it is small."]}, "run_times": {"this_property": ["r²SCAN single point with electric field gradients (4 atoms, 12,312 k-points): 12 s on 16 vCPUs (AMD EPYC).", "r²SCAN single point with electric field gradients (4 atoms, 4,732 k-points): 13 s on 4 vCPUs (AMD EPYC).", "r²SCAN single point (4 atoms, 2,592 k-points): 16 s on 4 vCPUs (AMD EPYC).", "Together these used 5.1 vCPU-minutes."]}}